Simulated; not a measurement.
{"formula": "LaCuSnS3", "space_group": "P2_1/m", "property": "phonon spectrum", "method": {"name": "harmonic phonons by finite displacements in r²SCAN", "program": "Our DFT code for the forces and phonopy 4.13 for the dynamical matrices, with our own scripts for the force constants, their interpolation and the sums", "known_error": "In our tests of r²SCAN, 11 of 136 crystals with a measured structure had an imaginary mode, and in 7 crystals whose lowest mode was at 20i to 73i cm⁻¹, VASP's lay within 9 cm⁻¹ of it. Those tests had phonopy's usual interpolation, and not this one, which hasn't been tested against measurement. It's least sure for the softest sound waves, which it can make too stiff or too soft, above all in layers, chains or molecules."}, "notes": ["The force constants are from frozen waves at 8 distinct wavevectors, on a superlattice that is at least 8 Å across.", "The LO–TO splitting is from Born charges and ε∞ found by perturbation theory in our DFT code with r²SCAN.", "The optical frequencies at Γ are without the shift of the longitudinal modes.", "The zone's boundary is listed only where a wave doubles the cell.", "A negative frequency is an imaginary one.", "Wavevectors q are in the reciprocal axes of the conventional cell.", "The values leave out spin–orbit coupling.", "The remaining notes are on the crystal's structure and ground state.", "r²SCAN puts Cu's and Ag's filled d levels too high, so such a compound's gap is typically 0.6 to 1.1 eV too narrow, and can close."], "caution": "Some of these results are doubtful; see the notes after them.", "structure": {"cell": {"a": 4.383, "b": 10.944, "c": 6.467, "beta": 106.59}, "sites": [["La", "2a", 0, 0, 0], ["Cu", "2e", 0.3463, 0.25, 0.9028], ["Sn", "2e", 0.5889, 0.25, 0.5073], ["S", "2e", 0.0921, 0.25, 0.1619], ["S", "4f", 0.3799, 0.0759, 0.723]], "relaxed_in": "r²SCAN", "starting_structure": "a calculated one from the Alexandria database"}, "values": {"has_imaginary_modes": true, "most_imaginary_frequency_cm-1": -16, "most_imaginary_at": "q = (0, 0, 1/2)", "highest_frequency_cm-1": 305, "optical_frequencies_at_gamma_cm-1": [49, 55, 56, 57, 64, 67, 78, 78, 86, 95, 97, 111, 114, 115, 135, 175, 192, 192, 196, 198, 199, 209, 218, 226, 233, 248, 273, 274, 281, 284, 285, 298, 302], "highest_longitudinal_frequency_at_gamma_cm-1": 305, "frequencies_at_zone_boundary_cm-1": {"q = (0, 0, 1/2)": [-16, 35, 39, 48, 50, 57, 57, 66, 67, 68, 78, 82, 94, 96, 106, 113, 117, 142, 179, 188, 192, 194, 199, 207, 219, 226, 226, 252, 267, 267, 279, 286, 287, 288, 291, 294], "q = (1/2, 0, 1/2)": [3, 29, 32, 33, 60, 65, 68, 68, 74, 79, 86, 95, 97, 103, 106, 124, 127, 145, 184, 189, 189, 194, 204, 208, 217, 221, 229, 247, 253, 254, 270, 274, 283, 289, 290, 291], "q = (1/2, 1/2, 1/2)": [16, 16, 33, 33, 63, 63, 73, 73, 83, 83, 89, 89, 97, 97, 112, 112, 136, 136, 186, 186, 193, 193, 206, 206, 217, 217, 244, 244, 251, 251, 271, 271, 288, 288, 290, 290], "q = (1/2, 1/2, 0)": [26, 26, 38, 38, 59, 59, 71, 71, 79, 79, 95, 95, 97, 97, 109, 109, 138, 138, 183, 183, 190, 190, 208, 208, 215, 215, 236, 236, 264, 264, 279, 279, 282, 282, 286, 286], "q = (1/2, 0, 0)": [26, 30, 35, 39, 46, 69, 69, 71, 71, 79, 85, 93, 97, 103, 109, 118, 128, 148, 182, 185, 188, 188, 210, 210, 211, 217, 224, 254, 257, 263, 276, 279, 281, 284, 286, 288], "q = (0, 1/2, 0)": [27, 27, 31, 31, 54, 54, 61, 61, 73, 73, 90, 90, 96, 96, 109, 109, 125, 125, 190, 190, 196, 196, 202, 202, 217, 217, 242, 242, 271, 271, 285, 285, 288, 288, 300, 300], "q = (0, 1/2, 1/2)": [33, 33, 44, 44, 51, 51, 59, 59, 78, 78, 84, 84, 84, 84, 109, 109, 130, 130, 185, 185, 193, 193, 202, 202, 218, 218, 241, 241, 273, 273, 281, 281, 288, 288, 292, 292]}, "dispersion_cm-1": {"(ζ, 0, 0)": {"ζ = 0": [0, 0, 0, 49, 55, 56, 57, 64, 67, 78, 78, 87, 95, 97, 111, 114, 116, 138, 175, 192, 196, 197, 198, 209, 218, 218, 227, 248, 266, 274, 281, 285, 285, 285, 298, 303], "ζ = 1/4*": [29, 37, 40, 48, 53, 58, 61, 70, 78, 82, 86, 93, 95, 98, 109, 116, 117, 141, 174, 183, 190, 202, 204, 208, 214, 221, 224, 249, 264, 266, 280, 281, 282, 283, 291, 295], "ζ = 1/2": [26, 30, 35, 39, 46, 69, 69, 71, 71, 79, 85, 93, 97, 103, 109, 118, 128, 148, 182, 185, 188, 188, 210, 210, 211, 217, 224, 254, 257, 263, 276, 279, 281, 284, 286, 288]}, "(0, ζ, 0)": {"ζ = 0": [0, 0, 0, 49, 55, 56, 57, 64, 67, 78, 78, 86, 95, 101, 111, 115, 118, 135, 187, 192, 196, 197, 199, 204, 209, 227, 233, 248, 271, 273, 281, 285, 285, 293, 298, 302], "ζ = 1/4*": [15, 16, 28, 45, 47, 56, 59, 64, 70, 77, 83, 87, 93, 104, 107, 113, 120, 131, 188, 191, 195, 197, 200, 203, 211, 223, 236, 246, 271, 272, 283, 285, 286, 291, 299, 301], "ζ = 1/2": [27, 27, 31, 31, 54, 54, 61, 61, 73, 73, 90, 90, 96, 96, 109, 109, 125, 125, 190, 190, 196, 196, 202, 202, 217, 217, 242, 242, 271, 271, 285, 285, 288, 288, 300, 300]}, "(0, 0, ζ)": {"ζ = 0": [0, 0, 0, 49, 55, 57, 57, 64, 67, 78, 78, 93, 95, 97, 111, 114, 115, 140, 175, 192, 196, 196, 197, 209, 218, 223, 227, 248, 266, 274, 281, 285, 285, 287, 298, 302], "ζ = 1/4*": [21, 27, 35, 37, 51, 55, 57, 63, 69, 71, 81, 88, 95, 96, 111, 112, 115, 141, 178, 190, 194, 196, 197, 207, 219, 224, 226, 251, 266, 270, 280, 286, 287, 287, 294, 299], "ζ = 1/2": [-16, 35, 39, 48, 50, 57, 57, 66, 67, 68, 78, 82, 94, 96, 106, 113, 117, 142, 179, 188, 192, 194, 199, 207, 219, 226, 226, 252, 267, 267, 279, 286, 287, 288, 291, 294]}}, "density_of_states": {"bin_width_cm-1": 20, "percent_of_modes": [1, 7, 7, 11, 12, 7, 4, 1, 1, 10, 10, 4, 5, 8, 12, 0], "percent_imaginary": "<0.1"}, "mean_frequency_cm-1": null, "zero_point_energy_meV_per_atom": null, "vibrational_entropy_J_per_K_mol_atoms": null, "isochoric_heat_capacity_J_per_K_mol_atoms": null}, "ground_state": {"method": "r²SCAN", "program": "our DFT code", "energy_above_hull_meV_per_atom": 77, "magnetic_order": "none"}, "notes_on_the_results": {"notes": ["For the interpolation, each force constant, apart from the dipoles' part, which is summed by Ewald's method, is shared among its pair's periodic images, with weights that fall as the seventh power of their distance, and the shares are then adjusted to meet Born and Huang's conditions of rotational invariance and zero stress. That leaves the modes at the superlattice's own wavevectors as they were calculated.", "There are imaginary modes at 1 of the 8 wavevectors that were calculated. The lowest calculated mode is 16i cm⁻¹ at q = (0, 0, 1/2). It has 46% of its kinetic energy on Sn, 38% on La and 15% on S. Sn moves furthest. So the crystal would probably distort at 0 K, unless zero-point motion prevents it. Heat can make such a structure stable, which harmonic phonons can't show.", "The sums over the modes don't count as values, since they need every mode to be real. With every imaginary mode taken as a real one of the same size, the sums over the zone give a mean frequency of 159 cm⁻¹, a zero-point energy of 29.5 meV per atom, and at 298 K an entropy of 37.7 and a heat capacity of 23.4 J/(K·mol of atoms). The lowest gap in the spectrum runs from 148 to 174 cm⁻¹.", "The dispersion's lines are in the reciprocal axes of the conventional cell, and run from Γ up to the wave that doubles the primitive cell. A point with * is interpolated, which is least sure for the lowest branches, and can make a real mode imaginary, or an imaginary one real. At ζ = 0 the longitudinal modes have their shift for that direction. On a superlattice under 10 Å across, a low mode with * can be off by half or more, as one was in our test of HfVGe.", "The remaining notes are on the crystal's structure and ground state.", "The crystal's relaxation moved far from the starting structure."]}, "run_times": {"this_property": ["Our DFT code, r²SCAN single point (12 atoms, 96 k-points): 24 s on 4 vCPUs (Intel Xeon).", "Our DFT code, r²SCAN single point, 96 runs: from 7 s (12 atoms, 96 k-points) to 56 s (24 atoms, 48 k-points) on 16 vCPUs, summing to 42 min.", "Our DFT code, r²SCAN DFPT permittivity and Born charges with their ground state (12 atoms, 48 k-points, further k-points of its own for the field's response): 70 s on 16 vCPUs (Intel Xeon).", "phonopy, phonon spectrum and thermal properties from given force constants (12 atoms): 3 s on 4 vCPUs (AMD EPYC).", "phonopy, phonon spectrum and thermal properties from given force constants (12 atoms): 18 s on 1 vCPU (Intel Xeon).", "phonopy, phonon density of states from given force constants (12 atoms): 5 s on 1 vCPU (Intel Xeon).", "phonopy, phonon dispersion from given force constants (12 atoms): 1 s on 1 vCPU (Intel Xeon).", "Together these used 12 vCPU-hours."]}}